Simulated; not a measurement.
{"formula": "Na6UMo4O18", "space_group": "P-1", "property": "spin–orbit splittings at the band edges", "method": {"name": "r²SCAN with spin–orbit coupling", "program": "dft", "known_error": "In our tests on 11 semiconductors with no atom heavier than tellurium, r²SCAN's split-off energies were typically 5% under the measured ones (in Carrier and Wei, arXiv:cond-mat/0403409), while its gaps are usually too narrow, and its spin splittings have had only one test against measurement (Sakano et al., arXiv:1205.3005)."}, "notes": ["The bands, and so the gap, were made self-consistent with spin–orbit coupling, with no atom moved.", "The crystal has an inversion, which with time reversal keeps every level twofold, so no band's spins are split.", "Coordinates of k are in the reciprocal axes of the conventional cell.", "The remaining notes are on the crystal's structure and ground state.", "Where empty 5f levels set the gap, that in r²SCAN can be far narrower than a hybrid functional's, and we haven't tested it against measurement.", "With spin–orbit coupling a gap in r²SCAN is usually too narrow, so it needn't be nearer the real one than the gap without."], "caution": "The crystal's structure or ground state is in some doubt; see the notes after the results.", "structure": {"cell": {"a": 7.014, "b": 9.679, "c": 13.458, "alpha": 73.22, "beta": 87.42, "gamma": 84.43}, "sites": [["Na", "2i", 0.033, 0.0825, 0.1173], ["Na", "2i", 0.1771, 0.5238, 0.5786], ["Na", "2i", 0.2419, 0.1658, 0.3369], ["Na", "2i", 0.2686, 0.708, 0.7804], ["Na", "2i", 0.3943, 0.7514, 0.0595], ["Na", "2i", 0.4702, 0.809, 0.4562], ["U", "2i", 0.0692, 0.3202, 0.8306], ["Mo", "2i", 0.0434, 0.1458, 0.5959], ["Mo", "2i", 0.2456, 0.4086, 0.0696], ["Mo", "2i", 0.3523, 0.5029, 0.3471], ["Mo", "2i", 0.4604, 0.0131, 0.828], ["O", "2i", -0.0124, 0.1492, 0.9079], ["O", "2i", -0.0009, 0.977, 0.6817], ["O", "2i", 0.082, 0.2649, 0.6745], ["O", "2i", 0.1224, 0.2877, 0.1685], ["O", "2i", 0.1546, 0.7796, 0.4832], ["O", "2i", 0.1239, 0.588, 0.0431], ["O", "2i", 0.143, 0.4964, 0.7565], ["O", "2i", 0.1619, 0.4505, 0.4339], ["O", "2i", 0.2492, 0.6117, 0.2243], ["O", "2i", 0.2678, 0.3418, 0.9581], ["O", "2i", 0.2416, 0.121, 0.5164], ["O", "2i", 0.2961, 0.8811, 0.8787], ["O", "2i", 0.3461, 0.0227, 0.0887], ["O", "2i", 0.3618, 0.1937, 0.8229], ["O", "2i", 0.4629, -0.0045, 0.2962], ["O", "2i", 0.5015, 0.6024, 0.3952], ["O", "2i", 0.477, 0.4087, 0.1092], ["O", "2i", 0.5175, 0.6596, 0.6605]], "relaxed_in": "r²SCAN", "starting_structure": "a measured one from the Crystallography Open Database"}, "values": {"r²SCAN_gap_without_the_coupling_eV": 2.67, "r²SCAN_gap_with_the_coupling_eV": 2.46, "valence_top_at": "near k = (0.33, 0.08, 0.54)", "conduction_bottom_at": "zone-boundary point k = (0.5, 0, 0.5)", "valence_spin_splitting_meV": 0, "valence_spin_splitting_coefficient_α_eV_Å": 0, "conduction_spin_splitting_meV": 0, "conduction_spin_splitting_coefficient_α_eV_Å": 0}, "ground_state": {"method": "r²SCAN", "program": "dft", "energy_above_hull_meV_per_atom": 15, "magnetic_order": "none"}, "notes_on_the_results": {"notes": ["Without the coupling, neither edge is a threefold level that lies clear of the other bands, so no split-off energy is given.", "The remaining notes are on the crystal's structure and ground state.", "The crystal's relaxation moved far from the starting structure.", "The ground state's band edges weren't searched for again with spin–orbit coupling, so its gap with that may be too wide."]}, "run_times": {"this_property": ["r²SCAN+SOC single point with band energies (58 atoms, 18 k-points, with a search for the band edges over many further k-points): 93 s on 16 vCPUs (Intel Xeon)."]}}